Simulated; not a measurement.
{"material": "amorphous Ta₁O₁.₅₂N₀.₆₅ on 4H-SiC", "family": "amorphous insulators on GaN and silicon carbide", "design": {"channel": "4H-SiC", "host": "Ta", "guest": null, "share": 0.3, "nitrogen": 0.3}, "what": "one periodic stack of amorphous Ta₁O₁.₅₂N₀.₆₅ and 4H-SiC(0001), with two interfaces", "formula": "Ta30C120H24N22O54Si120", "method": "Quenched from the melt with the learned potential PET-MAD, and partly relaxed in r²SCAN with the channel's inner planes held. The barriers use this stack's line-up, HSE06 edges for the channel, and dielectric-dependent PBE0 edges for the vibrating glass. The channel is two mirrored halves, whose backs are capped with hydrogen and face each other across a gap.", "check_against_measurements": {"summary": "Barriers for holes were compared with 18 photoemission values from three groups, mostly of simple oxides on GaN. A change of insulator within one group's values was 0.63 eV off, against 1.03 eV for predicting no change, but among the metal oxides alone it was hardly better than predicting no change. Barriers for electrons failed the same check (1.6 eV off, no better than no change), and oxynitrides, the interface's own dipole and the other properties are unchecked.", "properties": {"barrier for holes": {"bar": "missed, with an error in a change of 0.63 eV, where 0.5 was allowed and predicting no change gives 1.03", "least_change_taken_as_resolved": "0.65 eV"}}, "failed": {"barrier for electrons": "an error in a change of 1.63 eV, against a bar of 0.50 and 1.60 for predicting no change"}}, "known_limit": "Against 12 measured cases on GaN and SiC, ten of this method's conduction edges were within about 0.8 eV, as often high as low. MgO's was about 3 eV too low, and that of an oxide of Al and Ti 1.5 eV too high. So a change in the barrier for electrons between insulators was no better than predicting none.", "caveats": ["By our own rule, a cell is partly crystallised if its cations' strongest Bragg peak is over half a perfect crystal's. Glassy ones have 0.15 to 0.4 of it, and some lie between.", "The hybrid's gaps of these glasses can miss those of real films by about 2 eV either way. Silica's is 9.9 eV against a measured 8.9 (Afanas'ev and Stesmans, 2000), and MgO's barriers on GaN are 2.3 eV for holes and 0.1 for electrons, against a measured 1.2 and 2.8 (Supardan and colleagues, 2019)."], "quench_ps": 13.8, "partly_crystallised": false, "strongest_bragg_peak_of_the_cations": 0.261, "barriers_ev": {"electrons": -0.393, "holes": 1.068}, "r2scan_gap_at_one_k_point_ev": 2.124, "largest_force_left_ev_angstrom": 0.055, "structure_from_learned_potential": {"lattice_angstrom": [[9.228, 5.328, 0.0], [-9.228, 5.328, 0.0], [0.0, 0.0, 46.016]], "sites_fractional": [["Si", 0.9963, 0.4996, 0.5957], ["Si", 0.1722, 0.8358, 0.5991], ["Si", 0.9941, 0.0001, 0.5965], ["Si", 0.1594, 0.3354, 0.5967], ["Si", 0.336, 0.6743, 0.5959], ["Si", 0.3266, 0.1684, 0.5962], ["Si", 0.4928, 0.4983, 0.5937], ["Si", 0.6678, 0.835, 0.5941], ["Si", 0.5017, 0.0098, 0.5943], ["Si", 0.6624, 0.3365, 0.5947], ["Si", 0.8268, 0.6639, 0.5975], ["Si", 0.8275, 0.1673, 0.5956], ["C", 0.1653, 0.6683, 0.5831], ["C", 0.3303, 0.0028, 0.5824], ["C", 0.1613, 0.1681, 0.5823], ["C", 0.328, 0.5023, 0.5826], ["C", 0.5017, 0.8397, 0.5817], ["C", 0.4937, 0.3323, 0.5812], ["C", 0.6633, 0.6652, 0.5816], ["C", 0.8321, 0.0026, 0.5811], ["C", 0.6662, 0.1722, 0.5809], ["C", 0.8314, 0.5027, 0.5822], ["C", 0.999, 0.8322, 0.5852], ["C", 0.9954, 0.3336, 0.5818], ["Si", 0.1663, 0.6672, 0.5415], ["Si", 0.3322, 0.0003, 0.5412], ["Si", 0.1655, 0.1669, 0.5412], ["Si", 0.3317, 0.5002, 0.5411], ["Si", 0.5004, 0.8346, 0.5408], ["Si", 0.4985, 0.3325, 0.5406], ["Si", 0.6665, 0.6663, 0.5407], ["Si", 0.8337, 0.001, 0.5406], ["Si", 0.6669, 0.1676, 0.5404], ["Si", 0.8333, 0.5008, 0.5411], ["Si", 0.0001, 0.8329, 0.5422], ["Si", 0.9993, 0.3331, 0.541], ["C", 0.1667, 0.5, 0.5273], ["C", 0.3333, 0.8333, 0.5273], ["C", 0.1667, 1.0, 0.5273], ["C", 0.3333, 0.3333, 0.5273], ["C", 0.5, 0.6667, 0.5273], ["C", 0.5, 0.1667, 0.5273], ["C", 0.6667, 0.5, 0.5273], ["C", 0.8333, 0.8333, 0.5273], ["C", 0.6667, 1.0, 0.5273], ["C", 0.8333, 0.3333, 0.5273], ["C", 0.0, 0.6667, 0.5273], ["C", 0.0, 0.1667, 0.5273], ["Si", 0.1667, 0.5, 0.4861], ["Si", 0.3333, 0.8333, 0.4861], ["Si", 0.1667, 1.0, 0.4861], ["Si", 0.3333, 0.3333, 0.4861], ["Si", 0.5, 0.6667, 0.4861], ["Si", 0.5, 0.1667, 0.4861], ["Si", 0.6667, 0.5, 0.4861], ["Si", 0.8333, 0.8333, 0.4861], ["Si", 0.6667, 1.0, 0.4861], ["Si", 0.8333, 0.3333, 0.4861], ["Si", 0.0, 0.6667, 0.4861], ["Si", 0.0, 0.1667, 0.4861], ["C", 0.1667, 0.6667, 0.4724], ["C", 0.3333, 0.0, 0.4724], ["C", 0.1667, 0.1667, 0.4724], ["C", 0.3333, 0.5, 0.4724], ["C", 0.5, 0.8333, 0.4724], ["C", 0.5, 0.3333, 0.4724], ["C", 0.6667, 0.6667, 0.4724], ["C", 0.8333, 0.0, 0.4724], ["C", 0.6667, 0.1667, 0.4724], ["C", 0.8333, 0.5, 0.4724], ["C", 0.0, 0.8333, 0.4724], ["C", 0.0, 0.3333, 0.4724], ["Si", 0.1667, 0.6667, 0.4314], ["Si", 0.3333, 0.0, 0.4314], ["Si", 0.1667, 0.1667, 0.4314], ["Si", 0.3333, 0.5, 0.4314], ["Si", 0.5, 0.8333, 0.4314], ["Si", 0.5, 0.3333, 0.4314], ["Si", 0.6667, 0.6667, 0.4314], ["Si", 0.8333, 0.0, 0.4314], ["Si", 0.6667, 0.1667, 0.4314], ["Si", 0.8333, 0.5, 0.4314], ["Si", 0.0, 0.8333, 0.4314], ["Si", 0.0, 0.3333, 0.4314], ["C", 1.0, 0.5, 0.4178], ["C", 0.1667, 0.8333, 0.4178], ["C", 0.0, 0.0, 0.4178], ["C", 0.1667, 0.3333, 0.4178], ["C", 0.3333, 0.6667, 0.4178], ["C", 0.3333, 0.1667, 0.4178], ["C", 0.5, 0.5, 0.4178], ["C", 0.6667, 0.8333, 0.4178], ["C", 0.5, 1.0, 0.4178], ["C", 0.6667, 0.3333, 0.4178], ["C", 0.8333, 0.6667, 0.4178], ["C", 0.8333, 0.1667, 0.4178], ["Si", 1.0, 0.5, 0.3767], ["Si", 0.1667, 0.8333, 0.3767], ["Si", 0.0, 0.0, 0.3767], ["Si", 0.1667, 0.3333, 0.3767], ["Si", 0.3333, 0.6667, 0.3767], ["Si", 0.3333, 0.1667, 0.3767], ["Si", 0.5, 0.5, 0.3767], ["Si", 0.6667, 0.8333, 0.3767], ["Si", 0.5, 1.0, 0.3767], ["Si", 0.6667, 0.3333, 0.3767], ["Si", 0.8333, 0.6667, 0.3767], ["Si", 0.8333, 0.1667, 0.3767], ["C", 0.1667, 0.6667, 0.363], ["C", 0.3333, 0.0, 0.363], ["C", 0.1667, 0.1667, 0.363], ["C", 0.3333, 0.5, 0.363], ["C", 0.5, 0.8333, 0.363], ["C", 0.5, 0.3333, 0.363], ["C", 0.6667, 0.6667, 0.363], ["C", 0.8333, 0.0, 0.363], ["C", 0.6667, 0.1667, 0.363], ["C", 0.8333, 0.5, 0.363], ["C", 0.0, 0.8333, 0.363], ["C", 0.0, 0.3333, 0.363], ["H", 0.1667, 0.6667, 0.3397], ["H", 0.3333, 0.0, 0.3397], ["H", 0.1667, 0.1667, 0.3397], ["H", 0.3333, 0.5, 0.3397], ["H", 0.5, 0.8333, 0.3397], ["H", 0.5, 0.3333, 0.3397], ["H", 0.6667, 0.6667, 0.3397], ["H", 0.8333, 0.0, 0.3397], ["H", 0.6667, 0.1667, 0.3397], ["H", 0.8333, 0.5, 0.3397], ["H", 0.0, 0.8333, 0.3397], ["H", 0.0, 0.3333, 0.3397], ["Si", 0.0015, 0.5044, 0.999], ["Si", 0.1695, 0.8337, 0.0021], ["Si", 0.0009, 0.9984, 0.9984], ["Si", 0.1702, 0.336, 0.9995], ["Si", 0.3326, 0.6671, 0.0021], ["Si", 0.3336, 0.1651, 0.0004], ["Si", 0.5017, 0.5044, 0.0001], ["Si", 0.6682, 0.8327, 0.0013], ["Si", 0.5046, 0.0036, 0.9996], ["Si", 0.6706, 0.3327, 0.9985], ["Si", 0.8338, 0.6613, 0.9985], ["Si", 0.8376, 0.1659, 0.9997], ["C", 0.1669, 0.6671, 0.0148], ["C", 0.3365, 0.0011, 0.0143], ["C", 0.1666, 0.167, 0.0129], ["C", 0.3343, 0.5004, 0.0144], ["C", 0.5016, 0.8346, 0.0136], ["C", 0.5015, 0.3344, 0.0121], ["C", 0.6696, 0.6667, 0.0134], ["C", 0.8362, 0.9992, 0.0138], ["C", 0.6709, 0.1675, 0.0135], ["C", 0.834, 0.4983, 0.0138], ["C", 0.0001, 0.8321, 0.013], ["C", 0.0031, 0.336, 0.0123], ["Si", 0.166, 0.6664, 0.0553], ["Si", 0.3342, 0.0004, 0.055], ["Si", 0.1662, 0.1666, 0.0544], ["Si", 0.3333, 0.4996, 0.0551], ["Si", 0.5005, 0.834, 0.0548], ["Si", 0.5005, 0.3336, 0.0541], ["Si", 0.6675, 0.6665, 0.0546], ["Si", 0.8342, 0.9999, 0.0547], ["Si", 0.6677, 0.1671, 0.0544], ["Si", 0.8334, 0.4995, 0.0544], ["Si", 0.9994, 0.8329, 0.0544], ["Si", 0.0003, 0.334, 0.0541], ["C", 0.1667, 0.5, 0.0683], ["C", 0.3333, 0.8333, 0.0683], ["C", 0.1667, 1.0, 0.0683], ["C", 0.3333, 0.3333, 0.0683], ["C", 0.5, 0.6667, 0.0683], ["C", 0.5, 0.1667, 0.0683], ["C", 0.6667, 0.5, 0.0683], ["C", 0.8333, 0.8333, 0.0683], ["C", 0.6667, 1.0, 0.0683], ["C", 0.8333, 0.3333, 0.0683], ["C", 0.0, 0.6667, 0.0683], ["C", 0.0, 0.1667, 0.0683], ["Si", 0.1667, 0.5, 0.1094], ["Si", 0.3333, 0.8333, 0.1094], ["Si", 0.1667, 1.0, 0.1094], ["Si", 0.3333, 0.3333, 0.1094], ["Si", 0.5, 0.6667, 0.1094], ["Si", 0.5, 0.1667, 0.1094], ["Si", 0.6667, 0.5, 0.1094], ["Si", 0.8333, 0.8333, 0.1094], ["Si", 0.6667, 1.0, 0.1094], ["Si", 0.8333, 0.3333, 0.1094], ["Si", 0.0, 0.6667, 0.1094], ["Si", 0.0, 0.1667, 0.1094], ["C", 0.1667, 0.6667, 0.1231], ["C", 0.3333, 0.0, 0.1231], ["C", 0.1667, 0.1667, 0.1231], ["C", 0.3333, 0.5, 0.1231], ["C", 0.5, 0.8333, 0.1231], ["C", 0.5, 0.3333, 0.1231], ["C", 0.6667, 0.6667, 0.1231], ["C", 0.8333, 0.0, 0.1231], ["C", 0.6667, 0.1667, 0.1231], ["C", 0.8333, 0.5, 0.1231], ["C", 0.0, 0.8333, 0.1231], ["C", 0.0, 0.3333, 0.1231], ["Si", 0.1667, 0.6667, 0.1642], ["Si", 0.3333, 0.0, 0.1642], ["Si", 0.1667, 0.1667, 0.1642], ["Si", 0.3333, 0.5, 0.1642], ["Si", 0.5, 0.8333, 0.1642], ["Si", 0.5, 0.3333, 0.1642], ["Si", 0.6667, 0.6667, 0.1642], ["Si", 0.8333, 0.0, 0.1642], ["Si", 0.6667, 0.1667, 0.1642], ["Si", 0.8333, 0.5, 0.1642], ["Si", 0.0, 0.8333, 0.1642], ["Si", 0.0, 0.3333, 0.1642], ["C", 1.0, 0.5, 0.1777], ["C", 0.1667, 0.8333, 0.1777], ["C", 0.0, 0.0, 0.1777], ["C", 0.1667, 0.3333, 0.1777], ["C", 0.3333, 0.6667, 0.1777], ["C", 0.3333, 0.1667, 0.1777], ["C", 0.5, 0.5, 0.1777], ["C", 0.6667, 0.8333, 0.1777], ["C", 0.5, 1.0, 0.1777], ["C", 0.6667, 0.3333, 0.1777], ["C", 0.8333, 0.6667, 0.1777], ["C", 0.8333, 0.1667, 0.1777], ["Si", 1.0, 0.5, 0.2189], ["Si", 0.1667, 0.8333, 0.2189], ["Si", 0.0, 0.0, 0.2189], ["Si", 0.1667, 0.3333, 0.2189], ["Si", 0.3333, 0.6667, 0.2189], ["Si", 0.3333, 0.1667, 0.2189], ["Si", 0.5, 0.5, 0.2189], ["Si", 0.6667, 0.8333, 0.2189], ["Si", 0.5, 1.0, 0.2189], ["Si", 0.6667, 0.3333, 0.2189], ["Si", 0.8333, 0.6667, 0.2189], ["Si", 0.8333, 0.1667, 0.2189], ["C", 0.1667, 0.6667, 0.2326], ["C", 0.3333, 0.0, 0.2326], ["C", 0.1667, 0.1667, 0.2326], ["C", 0.3333, 0.5, 0.2326], ["C", 0.5, 0.8333, 0.2326], ["C", 0.5, 0.3333, 0.2326], ["C", 0.6667, 0.6667, 0.2326], ["C", 0.8333, 0.0, 0.2326], ["C", 0.6667, 0.1667, 0.2326], ["C", 0.8333, 0.5, 0.2326], ["C", 0.0, 0.8333, 0.2326], ["C", 0.0, 0.3333, 0.2326], ["H", 0.1667, 0.6667, 0.2558], ["H", 0.3333, 0.0, 0.2558], ["H", 0.1667, 0.1667, 0.2558], ["H", 0.3333, 0.5, 0.2558], ["H", 0.5, 0.8333, 0.2558], ["H", 0.5, 0.3333, 0.2558], ["H", 0.6667, 0.6667, 0.2558], ["H", 0.8333, 0.0, 0.2558], ["H", 0.6667, 0.1667, 0.2558], ["H", 0.8333, 0.5, 0.2558], ["H", 0.0, 0.8333, 0.2558], ["H", 0.0, 0.3333, 0.2558], ["O", 0.1741, 0.1191, 0.6949], ["O", 0.3197, 0.6604, 0.9667], ["O", 0.9854, 0.9124, 0.7342], ["Ta", 0.7944, 0.9938, 0.657], ["O", 0.5885, 0.9463, 0.8262], ["O", 0.7981, 0.6409, 0.6334], ["N", 0.585, 0.9215, 0.6699], ["O", 0.1787, 0.8384, 0.966], ["N", 0.9783, 0.1683, 0.6797], ["O", 0.1811, 0.6101, 0.7465], ["O", 0.6388, 0.6967, 0.7384], ["Ta", 0.283, 0.0322, 0.7091], ["O", 0.0662, 0.4706, 0.6892], ["N", 0.78, 0.9195, 0.6986], ["Ta", 0.8192, 0.814, 0.7607], ["O", 0.7848, 0.2767, 0.6813], ["Ta", 0.7309, 0.0093, 0.7932], ["Ta", 0.4775, 0.6974, 0.7667], ["O", 0.3022, 0.1708, 0.6319], ["N", 0.1593, 0.0543, 0.8487], ["O", 0.1577, 0.8309, 0.7069], ["O", 0.8394, 0.8775, 0.91], ["Ta", 0.4504, 0.4894, 0.8663], ["O", 0.1901, 0.3516, 0.9632], ["Ta", 0.3784, 0.8558, 0.658], ["Ta", 0.6274, 0.5069, 0.6552], ["N", 0.3379, 0.7212, 0.6908], ["O", 0.4549, 0.1367, 0.912], ["N", 0.6575, 0.7747, 0.7923], ["Ta", 0.1676, 0.6781, 0.9378], ["N", 0.8191, 0.9985, 0.7561], ["O", 0.6898, 0.0331, 0.9189], ["Ta", 0.3961, 0.9006, 0.8279], ["N", 0.2295, 0.7158, 0.8459], ["O", 0.5669, 0.6717, 0.8852], ["Ta", 0.7668, 0.7179, 0.8815], ["O", 0.4986, 0.8277, 0.738], ["N", 0.1223, 0.4115, 0.8039], ["Ta", 0.1506, 0.6483, 0.709], ["O", 0.956, 0.8771, 0.7955], ["Ta", 0.8318, 0.4909, 0.9353], ["O", 0.785, 0.607, 0.7756], ["Ta", 0.1067, 0.7283, 0.8787], ["O", 0.6732, 0.8367, 0.9652], ["O", 0.6528, 0.1227, 0.7798], ["O", 0.5401, 0.355, 0.7953], ["Ta", 0.3124, 0.1137, 0.8766], ["N", 0.4339, 0.5361, 0.8221], ["O", 0.3862, 0.0238, 0.8007], ["O", 0.3593, 0.7064, 0.6307], ["O", 0.3828, 0.4224, 0.9086], ["N", 0.8117, 0.1631, 0.6332], ["Ta", 0.1705, 0.0039, 0.9404], ["O", 0.8274, 0.6385, 0.9637], ["O", 0.576, 0.3528, 0.6821], ["Ta", 0.5648, 0.7797, 0.6996], ["O", 0.3705, 0.7307, 0.7974], ["O", 0.925, 0.5841, 0.7186], ["N", 0.6671, 0.5661, 0.8474], ["N", 0.9831, 0.0054, 0.6344], ["Ta", 0.6132, 0.1606, 0.9323], ["Ta", 0.2582, 0.5563, 0.8281], ["Ta", 0.1246, 0.417, 0.7636], ["O", 0.3166, 0.1429, 0.9648], ["O", 0.209, 0.8429, 0.6341], ["O", 0.3408, 0.5022, 0.7593], ["O", 0.258, 0.4666, 0.8638], ["O", 0.4328, 0.3015, 0.8638], ["O", 0.3979, 0.0065, 0.8604], ["Ta", 0.9546, 0.0629, 0.7194], ["O", 0.061, 0.2457, 0.7422], ["Ta", 0.8241, 0.484, 0.7505], ["O", 0.5133, 0.0193, 0.9645], ["Ta", 0.8047, 0.9762, 0.9399], ["N", 0.0018, 0.9927, 0.9601], ["O", 0.9315, 0.4061, 0.7645], ["Ta", 0.9686, 0.3331, 0.6585], ["N", 0.0099, 0.5283, 0.9618], ["O", 0.6931, 0.841, 0.6289], ["O", 0.8458, 0.1488, 0.9645], ["O", 0.2821, 0.612, 0.9169], ["Ta", 0.9795, 0.9834, 0.8294], ["Ta", 0.6129, 0.5557, 0.8093], ["O", 0.1895, 0.117, 0.9083], ["O", 0.5825, 0.6292, 0.6802], ["Ta", 0.5078, 0.1865, 0.7737], ["O", 0.7589, 0.5827, 0.9088], ["N", 0.6467, 0.3442, 0.6314], ["O", 0.9521, 0.7405, 0.8646], ["N", 0.4191, 0.0503, 0.6811], ["O", 0.4923, 0.5247, 0.9648], ["O", 0.5061, 0.033, 0.6297], ["N", 0.1931, 0.8612, 0.9112], ["N", 0.0188, 0.5799, 0.9069], ["N", 0.3646, 0.1113, 0.7454], ["Ta", 0.3375, 0.497, 0.9397], ["Ta", 0.608, 0.2046, 0.6618], ["O", 0.6494, 0.3232, 0.7438], ["O", 0.9057, 0.105, 0.8142], ["O", 0.8234, 0.8813, 0.8529], ["O", 0.7644, 0.3198, 0.9114], ["O", 0.9881, 0.4813, 0.6312], ["Ta", 0.1398, 0.1641, 0.6534], ["N", 0.6807, 0.3292, 0.9615], ["O", 0.4841, 0.487, 0.6295], ["N", 0.1397, 0.3283, 0.6346]]}, "structure_after_r2scan": {"lattice_angstrom": [[9.228, 5.328, 0.0], [-9.228, 5.328, 0.0], [0.0, 0.0, 46.016]], "sites_fractional": [["Si", 0.9975, 0.4967, 0.5959], ["Si", 0.1735, 0.8337, 0.599], ["Si", 0.995, 0.9976, 0.5965], ["Si", 0.1601, 0.3319, 0.5967], ["Si", 0.337, 0.672, 0.5959], ["Si", 0.3272, 0.1663, 0.596], ["Si", 0.4944, 0.4967, 0.5939], ["Si", 0.6687, 0.8331, 0.5941], ["Si", 0.5017, 0.0068, 0.5944], ["Si", 0.6629, 0.3339, 0.5948], ["Si", 0.8279, 0.6618, 0.5972], ["Si", 0.8282, 0.1643, 0.5955], ["C", 0.1659, 0.6659, 0.5832], ["C", 0.3313, 0.0012, 0.5825], ["C", 0.162, 0.1658, 0.5822], ["C", 0.3292, 0.5002, 0.5829], ["C", 0.5024, 0.8376, 0.5818], ["C", 0.4947, 0.3308, 0.5813], ["C", 0.6641, 0.6636, 0.5817], ["C", 0.8328, 0.0004, 0.5811], ["C", 0.6665, 0.1696, 0.5812], ["C", 0.8326, 0.5004, 0.5824], ["C", 1.0, 0.8304, 0.5853], ["C", 0.9963, 0.3313, 0.5818], ["Si", 0.1664, 0.6667, 0.5416], ["Si", 0.3324, 0.0001, 0.5412], ["Si", 0.1655, 0.1665, 0.5411], ["Si", 0.3319, 0.4997, 0.5412], ["Si", 0.5006, 0.8343, 0.5408], ["Si", 0.4986, 0.3322, 0.5406], ["Si", 0.6665, 0.6659, 0.5408], ["Si", 0.8338, 0.0007, 0.5406], ["Si", 0.6669, 0.1673, 0.5405], ["Si", 0.8334, 0.5003, 0.5412], ["Si", 0.0003, 0.8324, 0.5422], ["Si", 0.9993, 0.3326, 0.541], ["C", 0.1667, 0.5, 0.5273], ["C", 0.3333, 0.8333, 0.5273], ["C", 0.1667, 1.0, 0.5273], ["C", 0.3333, 0.3333, 0.5273], ["C", 0.5, 0.6667, 0.5273], ["C", 0.5, 0.1667, 0.5273], ["C", 0.6667, 0.5, 0.5273], ["C", 0.8333, 0.8333, 0.5273], ["C", 0.6667, 1.0, 0.5273], ["C", 0.8333, 0.3333, 0.5273], ["C", 0.0, 0.6667, 0.5273], ["C", 0.0, 0.1667, 0.5273], ["Si", 0.1667, 0.5, 0.4861], ["Si", 0.3333, 0.8333, 0.4861], ["Si", 0.1667, 1.0, 0.4861], ["Si", 0.3333, 0.3333, 0.4861], ["Si", 0.5, 0.6667, 0.4861], ["Si", 0.5, 0.1667, 0.4861], ["Si", 0.6667, 0.5, 0.4861], ["Si", 0.8333, 0.8333, 0.4861], ["Si", 0.6667, 1.0, 0.4861], ["Si", 0.8333, 0.3333, 0.4861], ["Si", 0.0, 0.6667, 0.4861], ["Si", 0.0, 0.1667, 0.4861], ["C", 0.1667, 0.6667, 0.4724], ["C", 0.3333, 0.0, 0.4724], ["C", 0.1667, 0.1667, 0.4724], ["C", 0.3333, 0.5, 0.4724], ["C", 0.5, 0.8333, 0.4724], ["C", 0.5, 0.3333, 0.4724], ["C", 0.6667, 0.6667, 0.4724], ["C", 0.8333, 0.0, 0.4724], ["C", 0.6667, 0.1667, 0.4724], ["C", 0.8333, 0.5, 0.4724], ["C", 0.0, 0.8333, 0.4724], ["C", 0.0, 0.3333, 0.4724], ["Si", 0.1667, 0.6667, 0.4314], ["Si", 0.3333, 0.0, 0.4314], ["Si", 0.1667, 0.1667, 0.4314], ["Si", 0.3333, 0.5, 0.4314], ["Si", 0.5, 0.8333, 0.4314], ["Si", 0.5, 0.3333, 0.4314], ["Si", 0.6667, 0.6667, 0.4314], ["Si", 0.8333, 0.0, 0.4314], ["Si", 0.6667, 0.1667, 0.4314], ["Si", 0.8333, 0.5, 0.4314], ["Si", 0.0, 0.8333, 0.4314], ["Si", 0.0, 0.3333, 0.4314], ["C", 1.0, 0.5, 0.4178], ["C", 0.1667, 0.8333, 0.4178], ["C", 0.0, 0.0, 0.4178], ["C", 0.1667, 0.3333, 0.4178], ["C", 0.3333, 0.6667, 0.4178], ["C", 0.3333, 0.1667, 0.4178], ["C", 0.5, 0.5, 0.4178], ["C", 0.6667, 0.8333, 0.4178], ["C", 0.5, 1.0, 0.4178], ["C", 0.6667, 0.3333, 0.4178], ["C", 0.8333, 0.6667, 0.4178], ["C", 0.8333, 0.1667, 0.4178], ["Si", 1.0, 0.5, 0.3767], ["Si", 0.1667, 0.8333, 0.3767], ["Si", 0.0, 0.0, 0.3767], ["Si", 0.1667, 0.3333, 0.3767], ["Si", 0.3333, 0.6667, 0.3767], ["Si", 0.3333, 0.1667, 0.3767], ["Si", 0.5, 0.5, 0.3767], ["Si", 0.6667, 0.8333, 0.3767], ["Si", 0.5, 1.0, 0.3767], ["Si", 0.6667, 0.3333, 0.3767], ["Si", 0.8333, 0.6667, 0.3767], ["Si", 0.8333, 0.1667, 0.3767], ["C", 0.1667, 0.6667, 0.363], ["C", 0.3333, 0.0, 0.363], ["C", 0.1667, 0.1667, 0.363], ["C", 0.3333, 0.5, 0.363], ["C", 0.5, 0.8333, 0.363], ["C", 0.5, 0.3333, 0.363], ["C", 0.6667, 0.6667, 0.363], ["C", 0.8333, 0.0, 0.363], ["C", 0.6667, 0.1667, 0.363], ["C", 0.8333, 0.5, 0.363], ["C", 0.0, 0.8333, 0.363], ["C", 0.0, 0.3333, 0.363], ["H", 0.1667, 0.6667, 0.3397], ["H", 0.3333, 0.0, 0.3397], ["H", 0.1667, 0.1667, 0.3397], ["H", 0.3333, 0.5, 0.3397], ["H", 0.5, 0.8333, 0.3397], ["H", 0.5, 0.3333, 0.3397], ["H", 0.6667, 0.6667, 0.3397], ["H", 0.8333, 0.0, 0.3397], ["H", 0.6667, 0.1667, 0.3397], ["H", 0.8333, 0.5, 0.3397], ["H", 0.0, 0.8333, 0.3397], ["H", 0.0, 0.3333, 0.3397], ["Si", 0.0032, 0.5053, 0.9982], ["Si", 0.1691, 0.8331, 0.0015], ["Si", 0.0004, 0.999, 0.999], ["Si", 0.1693, 0.335, 0.9995], ["Si", 0.3337, 0.6671, 0.0011], ["Si", 0.3336, 0.1648, 0.0006], ["Si", 0.5009, 0.5033, 0.9999], ["Si", 0.667, 0.8313, 0.0012], ["Si", 0.5044, 0.0032, 0.9998], ["Si", 0.6718, 0.3329, 0.9988], ["Si", 0.833, 0.6606, 0.9986], ["Si", 0.8337, 0.1641, 0.9992], ["C", 0.1682, 0.6675, 0.0142], ["C", 0.3359, 0.0002, 0.014], ["C", 0.1669, 0.167, 0.013], ["C", 0.3338, 0.5001, 0.0142], ["C", 0.5014, 0.8341, 0.0134], ["C", 0.5018, 0.3342, 0.0119], ["C", 0.6688, 0.6659, 0.0134], ["C", 0.835, 0.9989, 0.0136], ["C", 0.6698, 0.167, 0.0138], ["C", 0.8356, 0.499, 0.0137], ["C", 1.0, 0.832, 0.0127], ["C", 0.0014, 0.3345, 0.0115], ["Si", 0.1663, 0.6664, 0.0549], ["Si", 0.334, 0.0, 0.0549], ["Si", 0.1663, 0.1667, 0.0544], ["Si", 0.3331, 0.4997, 0.0549], ["Si", 0.5002, 0.8337, 0.0547], ["Si", 0.5005, 0.3336, 0.0541], ["Si", 0.6672, 0.6662, 0.0546], ["Si", 0.8339, 0.9999, 0.0546], ["Si", 0.6675, 0.167, 0.0545], ["Si", 0.8339, 0.4996, 0.0544], ["Si", 0.9994, 0.8327, 0.0543], ["Si", 0.9998, 0.3338, 0.0538], ["C", 0.1667, 0.5, 0.0683], ["C", 0.3333, 0.8333, 0.0683], ["C", 0.1667, 1.0, 0.0683], ["C", 0.3333, 0.3333, 0.0683], ["C", 0.5, 0.6667, 0.0683], ["C", 0.5, 0.1667, 0.0683], ["C", 0.6667, 0.5, 0.0683], ["C", 0.8333, 0.8333, 0.0683], ["C", 0.6667, 1.0, 0.0683], ["C", 0.8333, 0.3333, 0.0683], ["C", 0.0, 0.6667, 0.0683], ["C", 0.0, 0.1667, 0.0683], ["Si", 0.1667, 0.5, 0.1094], ["Si", 0.3333, 0.8333, 0.1094], ["Si", 0.1667, 1.0, 0.1094], ["Si", 0.3333, 0.3333, 0.1094], ["Si", 0.5, 0.6667, 0.1094], ["Si", 0.5, 0.1667, 0.1094], ["Si", 0.6667, 0.5, 0.1094], ["Si", 0.8333, 0.8333, 0.1094], ["Si", 0.6667, 1.0, 0.1094], ["Si", 0.8333, 0.3333, 0.1094], ["Si", 0.0, 0.6667, 0.1094], ["Si", 0.0, 0.1667, 0.1094], ["C", 0.1667, 0.6667, 0.1231], ["C", 0.3333, 0.0, 0.1231], ["C", 0.1667, 0.1667, 0.1231], ["C", 0.3333, 0.5, 0.1231], ["C", 0.5, 0.8333, 0.1231], ["C", 0.5, 0.3333, 0.1231], ["C", 0.6667, 0.6667, 0.1231], ["C", 0.8333, 0.0, 0.1231], ["C", 0.6667, 0.1667, 0.1231], ["C", 0.8333, 0.5, 0.1231], ["C", 0.0, 0.8333, 0.1231], ["C", 0.0, 0.3333, 0.1231], ["Si", 0.1667, 0.6667, 0.1642], ["Si", 0.3333, 0.0, 0.1642], ["Si", 0.1667, 0.1667, 0.1642], ["Si", 0.3333, 0.5, 0.1642], ["Si", 0.5, 0.8333, 0.1642], ["Si", 0.5, 0.3333, 0.1642], ["Si", 0.6667, 0.6667, 0.1642], ["Si", 0.8333, 0.0, 0.1642], ["Si", 0.6667, 0.1667, 0.1642], ["Si", 0.8333, 0.5, 0.1642], ["Si", 0.0, 0.8333, 0.1642], ["Si", 0.0, 0.3333, 0.1642], ["C", 1.0, 0.5, 0.1777], ["C", 0.1667, 0.8333, 0.1777], ["C", 0.0, 0.0, 0.1777], ["C", 0.1667, 0.3333, 0.1777], ["C", 0.3333, 0.6667, 0.1777], ["C", 0.3333, 0.1667, 0.1777], ["C", 0.5, 0.5, 0.1777], ["C", 0.6667, 0.8333, 0.1777], ["C", 0.5, 1.0, 0.1777], ["C", 0.6667, 0.3333, 0.1777], ["C", 0.8333, 0.6667, 0.1777], ["C", 0.8333, 0.1667, 0.1777], ["Si", 1.0, 0.5, 0.2189], ["Si", 0.1667, 0.8333, 0.2189], ["Si", 0.0, 0.0, 0.2189], ["Si", 0.1667, 0.3333, 0.2189], ["Si", 0.3333, 0.6667, 0.2189], ["Si", 0.3333, 0.1667, 0.2189], ["Si", 0.5, 0.5, 0.2189], ["Si", 0.6667, 0.8333, 0.2189], ["Si", 0.5, 1.0, 0.2189], ["Si", 0.6667, 0.3333, 0.2189], ["Si", 0.8333, 0.6667, 0.2189], ["Si", 0.8333, 0.1667, 0.2189], ["C", 0.1667, 0.6667, 0.2326], ["C", 0.3333, 0.0, 0.2326], ["C", 0.1667, 0.1667, 0.2326], ["C", 0.3333, 0.5, 0.2326], ["C", 0.5, 0.8333, 0.2326], ["C", 0.5, 0.3333, 0.2326], ["C", 0.6667, 0.6667, 0.2326], ["C", 0.8333, 0.0, 0.2326], ["C", 0.6667, 0.1667, 0.2326], ["C", 0.8333, 0.5, 0.2326], ["C", 0.0, 0.8333, 0.2326], ["C", 0.0, 0.3333, 0.2326], ["H", 0.1667, 0.6667, 0.2558], ["H", 0.3333, 0.0, 0.2558], ["H", 0.1667, 0.1667, 0.2558], ["H", 0.3333, 0.5, 0.2558], ["H", 0.5, 0.8333, 0.2558], ["H", 0.5, 0.3333, 0.2558], ["H", 0.6667, 0.6667, 0.2558], ["H", 0.8333, 0.0, 0.2558], ["H", 0.6667, 0.1667, 0.2558], ["H", 0.8333, 0.5, 0.2558], ["H", 0.0, 0.8333, 0.2558], ["H", 0.0, 0.3333, 0.2558], ["O", 0.1731, 0.1064, 0.6969], ["O", 0.3238, 0.6593, 0.9654], ["O", 0.9863, 0.8906, 0.7333], ["Ta", 0.7963, 0.9897, 0.6572], ["O", 0.6025, 0.9217, 0.8291], ["O", 0.7996, 0.6372, 0.6333], ["N", 0.5872, 0.9171, 0.6706], ["O", 0.1761, 0.8386, 0.9649], ["N", 0.9832, 0.1627, 0.6803], ["O", 0.1933, 0.6025, 0.7465], ["O", 0.6433, 0.687, 0.7386], ["Ta", 0.2845, 0.0185, 0.7101], ["O", 0.0744, 0.462, 0.6896], ["N", 0.7838, 0.9174, 0.6993], ["Ta", 0.8283, 0.7911, 0.7609], ["O", 0.7885, 0.2708, 0.6813], ["Ta", 0.7499, 0.9817, 0.7974], ["Ta", 0.4837, 0.6834, 0.7671], ["O", 0.3029, 0.1673, 0.6318], ["N", 0.1602, 0.9633, 0.855], ["O", 0.1596, 0.8189, 0.7048], ["O", 0.8299, 0.8491, 0.9118], ["Ta", 0.4349, 0.4578, 0.8667], ["O", 0.1853, 0.3467, 0.963], ["Ta", 0.3788, 0.8497, 0.6581], ["Ta", 0.6313, 0.5021, 0.655], ["N", 0.3436, 0.715, 0.691], ["O", 0.4851, 0.1447, 0.9123], ["N", 0.6608, 0.749, 0.7933], ["Ta", 0.1718, 0.6827, 0.9346], ["N", 0.8322, 0.9771, 0.7586], ["O", 0.6987, 0.0241, 0.9173], ["Ta", 0.414, 0.888, 0.8303], ["N", 0.232, 0.708, 0.8468], ["O", 0.5541, 0.6474, 0.8846], ["Ta", 0.7494, 0.694, 0.8812], ["O", 0.5023, 0.8158, 0.739], ["N", 0.1227, 0.3978, 0.804], ["Ta", 0.1542, 0.6375, 0.7093], ["O", 0.9563, 0.8314, 0.7966], ["Ta", 0.8377, 0.4913, 0.9363], ["O", 0.772, 0.5756, 0.7747], ["Ta", 0.1138, 0.7536, 0.8742], ["O", 0.6705, 0.8305, 0.965], ["O", 0.6701, 0.0973, 0.7833], ["O", 0.5432, 0.3263, 0.795], ["Ta", 0.3307, 0.0832, 0.8821], ["N", 0.4248, 0.5072, 0.8216], ["O", 0.3999, 0.0066, 0.803], ["O", 0.3614, 0.7028, 0.6309], ["O", 0.3749, 0.4082, 0.9091], ["N", 0.8143, 0.1576, 0.6335], ["Ta", 0.1687, 0.0021, 0.9414], ["O", 0.8265, 0.6374, 0.9636], ["O", 0.5798, 0.3475, 0.6823], ["Ta", 0.566, 0.7729, 0.7003], ["O", 0.3792, 0.7164, 0.7991], ["O", 0.9296, 0.5703, 0.7191], ["N", 0.6492, 0.5296, 0.8484], ["N", 0.9853, 0.0029, 0.6345], ["Ta", 0.6397, 0.1588, 0.9341], ["Ta", 0.2577, 0.5417, 0.8281], ["Ta", 0.1317, 0.4068, 0.7636], ["O", 0.3151, 0.1421, 0.9648], ["O", 0.2118, 0.8396, 0.6341], ["O", 0.3479, 0.4885, 0.7591], ["O", 0.2491, 0.4486, 0.8635], ["O", 0.4008, 0.2639, 0.8636], ["O", 0.4347, 0.9982, 0.8633], ["Ta", 0.9595, 0.0489, 0.7201], ["O", 0.0623, 0.2341, 0.7425], ["Ta", 0.8233, 0.4616, 0.7499], ["O", 0.5157, 0.0182, 0.9645], ["Ta", 0.8066, 0.9633, 0.9397], ["N", 0.0003, 0.9962, 0.9604], ["O", 0.9435, 0.4038, 0.7655], ["Ta", 0.9736, 0.3269, 0.6585], ["N", 0.0173, 0.5355, 0.9607], ["O", 0.6948, 0.8384, 0.629], ["O", 0.8258, 0.1406, 0.9637], ["O", 0.2728, 0.5982, 0.9156], ["Ta", 0.9804, 0.911, 0.8341], ["Ta", 0.6043, 0.5246, 0.8097], ["O", 0.1999, 0.1137, 0.9087], ["O", 0.5865, 0.6254, 0.6806], ["Ta", 0.5229, 0.1592, 0.7746], ["O", 0.7523, 0.5634, 0.9081], ["N", 0.6481, 0.3393, 0.6317], ["O", 0.9303, 0.7142, 0.8573], ["N", 0.4195, 0.0453, 0.6812], ["O", 0.4902, 0.5196, 0.9644], ["O", 0.5082, 0.0269, 0.6301], ["N", 0.2168, 0.877, 0.9097], ["N", 0.0225, 0.6074, 0.9051], ["N", 0.3748, 0.08, 0.7468], ["Ta", 0.3339, 0.4912, 0.9399], ["Ta", 0.6107, 0.1996, 0.6624], ["O", 0.6597, 0.2871, 0.7436], ["O", 0.9279, 0.0538, 0.817], ["O", 0.8145, 0.8636, 0.8558], ["O", 0.7932, 0.3198, 0.9141], ["O", 0.9906, 0.4751, 0.6315], ["Ta", 0.1411, 0.1564, 0.6545], ["N", 0.6892, 0.3292, 0.9619], ["O", 0.4878, 0.4847, 0.6299], ["N", 0.1385, 0.3185, 0.6348]]}, "definitions": "The barrier for holes is the channel's valence edge less the insulator's, and that for electrons is the insulator's conduction edge less the channel's. By our own rule, the glass's valence edge passes over one filled level for every 20 anions, which in oxides usually puts it 0.2 to 0.7 eV under the highest, and with nitrogen can put it further. Its conduction edge passes over up to as many empty levels that are spread over fewer than ten atoms.", "run_times": ["r²SCAN and HSE06 on the channel's crystal (8 atoms): 8 s on 16 vCPUs (Intel Xeon).", "melt, quench and vibrations of the glass with PET-MAD, 6 runs (98 atoms): 1,614 to 2,679 s each on 4 vCPUs (AMD EPYC).", "r²SCAN relaxation of the glass in the DFT code, 6 runs (98 atoms): 198 to 735 s each on 16 vCPUs (AMD EPYC, Intel Xeon).", "levels of the glass in the DFT code, once with HSE06 and twice with dielectric-dependent PBE0, 6 runs (98 atoms): 195 to 745 s each on 16 vCPUs (AMD EPYC, Intel Xeon).", "melt and quench of the insulator on the channel with PET-MAD, 10 runs (274 atoms): 684 to 1,624 s each on 16 vCPUs (AMD EPYC, Intel Xeon).", "r²SCAN relaxation of the stack in the DFT code, 10 runs (370 atoms): 190 to 437 s each on 16 vCPUs (AMD EPYC, Intel Xeon)."]}